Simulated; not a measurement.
{"formula": "Cs2SrZn2Se4", "space_group": "C2/m", "property": "refractive index and optical absorption", "method": {"name": "r²SCAN+rVV10 by independent particles, moved to HSE06's gap, without excitons, local fields, phonons or spin–orbit coupling", "program": "dft", "known_error": "In our tests on 54 crystals with direct gaps over 1.2 eV, it missed the refractive index measured below the gap by 3% on average, while Abbe numbers were about a quarter too high, and absorption near the edge was often only half the measured."}, "notes": ["The onsets share the error of HSE06's gap. In our tests on 150 semiconductors to which it gave 1 to 4 eV, HSE06 missed the measured gap by 0.3 eV on average, and was up to about 1 eV too narrow in ionic ones.", "The remaining notes are on the crystal's structure and ground state.", "The gap in r²SCAN+rVV10 is typically 20 to 30% too narrow, by our tests."], "caution": "Some of these results are doubtful; see the notes after them.", "values": {"refractive_index_at_long_wavelengths": 2.19, "electronic_permittivity": 4.78, "refractive_index_at_589_nm": 2.3, "refractive_index_at_589_nm_by_polarisation": {"at 7° from c": 2.25, "along b": 2.31, "nearly perpendicular to the bc plane": 2.32}, "birefringence_at_long_wavelengths": 0.061, "birefringence_at_589_nm": 0.068, "abbe_number": 14, "onset_of_direct_absorption_at_1_per_μm_eV": 3.06, "onset_above_band_gap_eV": 0.21, "onset_of_direct_absorption_at_10_per_μm_eV": 4.04, "direct_absorption_at_589_nm_per_μm": 0, "efficiency_of_an_ideal_solar_cell_0.5_μm_thick_by_direct_absorption_percent": 4.4}, "structure": {"cell": {"a": 16.332, "b": 4.241, "c": 8.42, "beta": 109.48}, "sites": [["Cs", "4i", 0.1308, 0, 0.5424], ["Sr", "2a", 0, 0, 0], ["Zn", "4i", 0.3285, 0, 0.0313], ["Se", "4i", 0.2056, 0, 0.1517], ["Se", "4i", 0.4713, 0, 0.236]], "relaxed_in": "r²SCAN+rVV10", "starting_structure": "a calculated one from the Alexandria database"}, "ground_state": {"method": "r²SCAN+rVV10", "program": "dft", "energy_above_hull_meV_per_atom": 15, "magnetic_order": "none"}, "notes_on_the_results": {"notes": ["Every transition is moved up by 0.52 eV, which makes the least direct gap 2.86 eV, as in HSE06. That is also its band gap.", "The transition across r²SCAN+rVV10's least direct gap, at Γ, is allowed: its Kane energy 2|p|²/m is 1.27 eV, as a mean over polarisations.", "Some polarisation reaches 1 per μm at 2.90 eV, and at 3.29 eV all of them do, a spread of 0.39 eV. The first polarisation lies along b and the last nearly perpendicular to the bc plane, 90° apart.", "Up to 10 eV, the mean ε₂, smoothed by 0.1 eV, has a peak of 7.6 at 6.0 eV.", "Sunlight (AM1.5G) offers 2.7 mA/cm² above the band gap of 2.86 eV, of which a film 500 nm thick on a mirror, with no reflection at its front, absorbs 1.9. With only the radiative loss of a perfect absorber with that gap, a film's efficiency would be 4.4%.", "Spin–orbit coupling, which is left out, narrows the band gap by 0.07 eV, and may move the onsets by as much."]}, "run_times": {"this_property": ["HSE06 single point with band energies (9 atoms, 36 k-points, bands at 3 k-points): 32 s on 16 vCPUs (Intel Xeon).", "r²SCAN+rVV10 single point with independent-particle optics (9 atoms, 80 k-points, 112 bands, k·p interpolation between the k-points): 73 s on 4 vCPUs (Intel Xeon).", "r²SCAN+rVV10 single point with independent-particle optics (9 atoms, 80 k-points, 1 k-point for the optics, 23 empty bands): 48 s on 4 vCPUs (Intel Xeon).", "Together these used 17 vCPU-minutes."]}}